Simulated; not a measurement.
{"formula": "Cu3AsS4", "space_group": "Pmn2_1", "property": "point defect", "of": {"defect": "interstitial As"}, "method": {"name": "HSE06 supercell at one k-point, with the atoms held where r²SCAN left them after a search in PBEsol, and corrected for its size", "program": "VASP 6.6.1, with our DFT code for the band gap and the permittivities, and pydefect 0.10.1 for the correction", "known_error": "This sort of defect wasn't checked systematically, but donors' levels deeper than 0.1 eV were 0.3 eV from measured ones on average, and anion vacancies' 0.5 eV."}, "notes": ["Charges from +3 to −1 were calculated, in a supercell of 64 atoms whose images lie 11.5 Å apart. There, at one mean-value k-point, away from Γ, VASP relaxed 18 defect structures with PBEsol, and then, with r²SCAN, the best at each charge that the defect held. A relaxation stops, often at its first step in the second functional, once it is predicted to gain under 4 meV more in the first or 8 meV in the second, and that gain is counted. One that runs out of steps may have up to 50 meV left. The size correction (after Kumagai and Oba) uses a static permittivity of 13.2 to 14.4 by axis, from our DFT code's perturbation theory with r²SCAN. That functional gives this crystal a direct gap of only 0.16 eV, so the permittivity is a rough one, from a coarse k-mesh that avoids the points of high symmetry.", "Only its likeliest places were calculated, so a lower one may have been missed. Only the nearest neighbours are listed, so longer bonds may be left out.", "The remaining notes are on the crystal's structure and ground state.", "r²SCAN puts Cu's and Ag's filled d levels too high, so such a compound's gap is typically 0.6 to 1.1 eV too narrow, and can close."], "caution": "Some of these results are doubtful; see the notes after them.", "values": {"host_band_gap_eV": 0.94}, "structure": {"cell": {"a": 7.373, "b": 6.407, "c": 6.127}, "sites": [["Cu", "2a", 0, 0.1595, 0], ["Cu", "4b", 0.2494, 0.3285, 0.5047], ["As", "2a", 0, 0.83, 0.498], ["S", "2a", 0, 0.1575, 0.3719], ["S", "2a", 0, 0.8268, 0.8646], ["S", "4b", 0.2489, 0.6626, 0.3747]], "relaxed_in": "r²SCAN", "starting_structure": "a measured one from the Crystallography Open Database"}, "ground_state": {"method": "r²SCAN", "program": "our DFT code", "energy_above_hull_meV_per_atom": 24, "magnetic_order": "none"}, "notes_on_the_results": {"notes": ["VASP then ran HSE06 on two of the defect's structures and on the perfect cell, with the atoms held. Those are the states that were stable in r²SCAN or might become so, and the hybrid hasn't tested any other charge. The valence-band top is the perfect cell's highest level, moved by r²SCAN's step from its k-point to the true top, and the gap of 0.9 eV is HSE06's by our DFT code.", "As the Fermi level rises through the gap, the defect's charge seems to go from +1 to −1. (+1/−1) isn't settled: at a charge of 0, not every starting structure settled in the search for a distortion that traps its hole. Whatever that state's energy, the charges +1 and −1 cross 0.19 eV above the valence-band top and 0.75 eV below the conduction-band bottom, so the acceptor level is at least that deep. The charge of +1 may not be stable at all, since the state at a charge of 0 may lie lower.", "Counting from the valence-band top, the study from r²SCAN's energies, in the same gap, has (+1/−1) unsettled at 0.33 eV.", "At a charge of +1, it has 3 S at 2.29 to 2.70 Å and 3 Cu at 2.37 to 2.47 Å. At a charge of −1, it has 2 S at 2.21 to 2.28 Å, 1 Cu at 2.44 Å and 1 As at 2.45 Å, and one S atom has moved 0.9 Å away from it.", "At a charge of −1, HSE06 leaves a force of 0.9 eV/Å, net of any in the perfect cell, on an atom, so that state might gain up to some tenths of an eV by relaxing.", "Not every starting structure settled in the search for a distortion that traps a hole at a charge of −1, so a lower state at a charge of 0 may have been missed.", "Another form of this crystal is 2 meV per atom lower, so this one may be unstable to a distortion that this supercell can't hold."]}, "run_times": {"this_property": ["Our DFT code, r²SCAN single point (16 atoms, 36 k-points): 14 s on 4 vCPUs (AMD EPYC).", "Our DFT code, HSE06 single point with band energies, 2 runs (16 atoms, 54 k-points): 2.5 min (bands at 2 k-points) and 2.8 min (bands at 4 k-points) on 16 vCPUs (AMD EPYC).", "Our DFT code, HSE06 single point (16 atoms, 54 k-points): 87 s on 16 vCPUs (AMD EPYC).", "Our DFT code, r²SCAN single point with band energies (16 atoms, 64 k-points, bands at 4 k-points): 14 s on 4 vCPUs (AMD EPYC).", "Our DFT code, r²SCAN DFPT permittivity and Born charges with their ground state (16 atoms, 36 k-points): 4.2 min on 16 vCPUs (AMD EPYC).", "Our DFT code, r²SCAN DFPT Γ-point phonons with their ground state (16 atoms, 36 k-points): 45 min on 16 vCPUs (AMD EPYC).", "pydefect, finite-size charge corrections, 20 runs: 2 to 3 s each on 4 vCPUs, summing to 43 s.", "Its runs, timed or not, include those on the perfect crystal, and the semilocal search for the defect's structures."]}}